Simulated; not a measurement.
{"step": "TiBr4* → TiBr3* + Br*", "face": "C54-TiSi₂(131)", "about": "Part of a network of reactions for the thermal atomic layer deposition of TiSi2 on itself. The slab was cut from the crystal at rev-vdW-DF2's lattice (a = 4.805, b = 8.267, c = 8.541 Å), and is 7.5 Å thick, with its lowest 50% of atoms held and Si and Ti outermost. In rev-vdW-DF2 its surface energy is 10% above that of the lowest face that was tried, (111), at chemical potentials midway between those of the film's equilibria with its two neighbouring solids. In rev-vdW-DF2's tests of this slab with Cl, CO and an adatom, a finer k-mesh than the energies' moved an energy of adsorption by up to 0.01 eV (0.8%), a wider cell (where the site was the same) by 0.008 eV (0.5%), and more held layers by 0.01 eV (0.7%), where the percentages are of those energies' mean size. By rev-vdW-DF2's static energies this ending would take up more Si even at the film's Si-poor limit, so a lone fragment here binds to a face that would probably be partly covered. The film is taken to be this form of the crystal, though it may grow in another, or be amorphous.", "method": "Plane-wave PAW DFT in our DFT code. rev-vdW-DF2 made the structures and vibrations, from starts that learned potentials proposed, and r²SCAN+rVV10, optB88-vdW and RPBE are single points on those structures. optB88-vdW is close kin to rev-vdW-DF2, so their agreement shows little, and RPBE has no dispersion, so it binds large fragments too weakly. A star marks what is adsorbed. Each fragment is alone in its cell on a clean face, where a film that grows is crowded and rough. Energies are electronic, with no zero-point energy unless they say so. The slab is Ti24Si48, with its lowest 36 atoms held, in a cell of 1.11 nm² by 22.5 Å, with a dipole correction. Its k-mesh is 2×2 shifted for structures and 3×3 shifted for energies, which are extrapolated from a Gaussian smearing of 0.2 eV. Each energy had a search for lower electronic states. rev-vdW-DF2's also tested for a magnet, and the other methods have spin only where it found one. Wavenumbers are with the slab held still, so by the reduced mass the stretch of a bond to one of its atoms is too low, by up to about half where that atom is much the lighter. Reactants and products are each at their lowest found, and apart, from runs that aren't among those timed here. For a metal complex that any cycle doses, a whole silane, H2, O2, O3 and N2O, that is only among the forms in which it lands from the gas. Free molecules and solids were relaxed in rev-vdW-DF2 too, in cells and meshes of their own, and each method has one cutoff for them and the slab. Atoms count as bonded within 1.22 times the sum of their covalent radii plus 0.1 Å, and hollows of different stacking aren't told apart.", "search": "The learned potential PET-MAD began 18 scans and 40 guesses with the bonds half made, and refined the lowest, which it also tried at 24 other places. Another learned potential climbed from 32 copies of the lowest tops. DFT tried 3 of the lowest paths, and a lower one may exist. Moves between sites and conformers are taken to be faster than the step. One calculator jumped between all these structures, which is the likely cause of any warning on its trajectory's energy.", "known_errors": ["Against 15 barriers of small molecules on Ru, Rh, Ir and NiAl, derived from measurements (three are those of functionals that match molecular beams, one of them RPBE), the mean absolute error was 0.41 eV (46% of the mean size) in rev-vdW-DF2, 0.50 (55%) in r²SCAN+rVV10, 0.35 (39%) in optB88-vdW and 0.16 (18%) in RPBE. On average rev-vdW-DF2 put the 7 from the gas 0.56 eV (77%) too low, the 5 splittings on the surface 0.29 eV (31%) too low and the 3 recombinations 0.28 eV (22%) too high. In rev-vdW-DF2, 29 differences between them of over 0.2 eV (0.87 on average) were 58% off, and 86% had the right sign. So rev-vdW-DF2 missed our pass mark (0.2 eV and 25%, with differences under 50% off and 85% right in sign). RPBE met it. Trends between faces are barely tested. No measured case had a halogen, a precursor or a large ligand, or was on Mo or a silicide.", "In all 26 whole reactions that were checked against tabulated enthalpies (of metal halides, carbonyls and RuO₄), all four methods put the way from the gaseous precursor to the film too far uphill, by a mean 1.6 to 1.9 eV a molecule (47% to 57% of the mean size). Their spread doesn't show this error, and how it's shared among the steps is unknown.", "A random 162 steps were searched again on PET-MAD alone, about three times as hard and from another seed. In rev-vdW-DF2 its top was over 0.1 eV lower (about 14% of a typical barrier) in 24, and that much higher in 11. Only 10 of the lower ones were converged saddles that lead to the products, and those were at most 0.5 eV lower.", "As a test of the program alone, VASP made r²SCAN+rVV10 single points on the same structures for 1099 steps of smaller fragments without spin. Its barriers differed from our DFT code's by a mean 0.004 eV (0.6% of their mean size), and by at most 0.03."], "outcome": "The top is a saddle that was converged on DFT's forces, with a negative curvature along its mode. DFT relaxations from its two sides gave the structures before and after it. Those could stop at 0.05 eV/Å, so either may be a shelf and no true minimum.", "top_above_the_reactants_eV": {"rev-vdW-DF2": 0.26, "r²SCAN+rVV10": 0.33, "optB88-vdW": 0.21, "RPBE": 0.08, "range": "0.25 eV, 114% of their mean size (0.12 eV without RPBE)"}, "top_above_the_free_molecule_eV": {"rev-vdW-DF2": -3.3, "r²SCAN+rVV10": -3.44, "optB88-vdW": -3.3, "RPBE": -1.63, "range": "1.81 eV, 62% of their mean size (0.14 eV without RPBE)", "signs": "agree"}, "reaction_energy_eV": {"rev-vdW-DF2": -0.84, "r²SCAN+rVV10": -0.89, "optB88-vdW": -0.96, "RPBE": -1.28, "range": "0.44 eV, 44% of their mean size (0.12 eV without RPBE)", "signs": "agree"}, "rates": {"about": "By transition-state theory, at kT/h over the highest in free energy of the top and the two sides, with no tunnelling, diffusion or count of equivalent paths. Where two fragments meet, a constant is per site, and is to be multiplied by both coverages. The adsorbate's atoms vibrate harmonically on a rigid slab, with imaginary modes and those under 50 cm⁻¹ raised to that, which understates the entropy of what is loosely bound.", "°C": [200, 300, 400], "forward": {"rev-vdW-DF2_zero_point_change_to_the_top_eV": 0.0, "rev-vdW-DF2_prefactor_over_the_top_at_300_°C_per_s": "3.1e+12", "log10_rate_constant_per_s": {"rev-vdW-DF2": [9.7, 10.2, 10.6], "r²SCAN+rVV10": [9.0, 9.7, 10.1], "optB88-vdW": [10.3, 10.7, 11.0], "RPBE": [11.6, 11.8, 11.9], "range": [2.6, 2.1, 1.8], "range_without_RPBE": [1.3, 1.0, 0.9]}}, "backward": {"rev-vdW-DF2_zero_point_change_to_the_top_eV": 0.0, "rev-vdW-DF2_prefactor_over_the_top_at_300_°C_per_s": "8.1e+11", "log10_rate_constant_per_s": {"rev-vdW-DF2": [0.2, 2.3, 3.7], "r²SCAN+rVV10": [-1.0, 1.2, 2.8], "optB88-vdW": [-0.5, 1.6, 3.2], "RPBE": [-2.6, 0.0, 1.7], "range": [2.8, 2.3, 2.0], "range_without_RPBE": [1.2, 1.1, 0.9]}}, "from_the_gas": {"about": "Of an ideal gas that is trapped at every collision, and then either leaves or takes this step, on 15 sites a nm².", "collisions_per_site_and_s_at_10_Pa": [4200.0, 3800.0, 3500.0], "log10_chance_per_collision": {"rev-vdW-DF2": [0.0, 0.0, 0.0], "r²SCAN+rVV10": [0.0, 0.0, 0.0], "optB88-vdW": [0.0, 0.0, 0.0], "RPBE": [0.0, 0.0, 0.0], "range": [0.0, 0.0, 0.0], "range_without_RPBE": [0.0, 0.0, 0.0]}}}, "in_rev-vdW-DF2": {"apart": {"TiBr4*": "Ti to 2 Si and 3 Ti; Br to 1 Ti (×3); Br to 1 Si and 1 Ti", "TiBr3*": "Ti to 3 Si and 2 Ti; Br to 1 Ti (×2)", "Br*": "Br to 1 Ti"}, "along_the_path": {"before": {"eV_against_the_top_on_the_structures_mesh": -0.1, "parting_Ti1–Br5_Å": 2.83, "bonded": "Ti to 3 Si and 2 Ti; Br to 1 Ti (×2); Br to 2 Ti"}, "top": {"eV_against_the_top_on_the_structures_mesh": 0.0, "parting_Ti1–Br5_Å": 3.66, "bonded": "Ti to 3 Si and 2 Ti; Br to 1 Ti (×2); Br to 2 Ti"}, "after": {"eV_against_the_top_on_the_structures_mesh": -0.27, "parting_Ti1–Br5_Å": 4.97, "bonded": "Ti to 3 Si and 2 Ti; Br to 1 Ti (×2); Br to 1 Si and 1 Ti"}}, "at_the_top": {"bonds_to_the_slab_Å": {"Ti1–Si(s)": [2.56, 2.76, 2.89], "Ti1–Ti(s)": [3.24, 3.25], "Br2–Ti(s)": [2.7], "Br4–Ti(s)": [2.54], "Br5–Ti(s)": [2.61, 2.8]}, "own_bonds_Å": {"Ti1–Br2": 2.51, "Ti1–Br3": 2.39, "Ti1–Br4": 2.55}, "bader_charge_e": -0.76, "bader_charges_e": {"Ti1": 1.45, "Br2": -0.56, "Br3": -0.51, "Br4": -0.58, "Br5": -0.57}, "work_function_eV": {"clean": 4.38, "with_it": 4.91}, "d_band_centre_of_the_bonded_atoms_when_clean_eV": 1.04, "largest_move_of_a_slab_atom_Å": 0.26, "wavenumbers_cm-1": "25i 34 44 56 59 71 89 101 120 134 148 150 245 269 293", "structure_Å": "Ti1 0.00 0.00 1.79; Br2 1.90 1.44 2.58; Br3 -1.81 1.03 2.97; Br4 -0.60 -2.37 2.51; Br5 3.34 -1.47 1.92; Si(s) 1.10 -1.23 -0.58; Si(s) -1.54 -0.12 -0.50; Si(s) 0.04 1.77 -0.06; Ti(s) 2.72 0.60 0.15; Ti(s) -0.96 -2.54 0.01; Ti(s) 3.61 -2.30 -0.54"}}, "doubts": ["Some of these results are doubtful; see the notes after them."], "notes_on_the_results": {"doubts": ["On PET-MAD the molecule broke as it landed in 65 of 112 tries, so it probably also has a faster way to split than this one."]}, "run_times": ["a search for a fragment's poses with the learned potential PET-MAD (77 atoms): 963 s on 16 vCPUs (AMD EPYC).", "a search for a step's saddles with the learned potential PET-MAD (77 atoms): 488 s on 16 vCPUs (AMD EPYC).", "rev-vdW-DF2 search for a saddle and its ends in our DFT code, with the learned potential PET-MAD choosing the steps, 2 runs (77 atoms): 585 to 1,110 s each on 16 vCPUs (Intel Xeon).", "rev-vdW-DF2 relaxation of a slab in our DFT code (72 atoms): 31 s on 16 vCPUs (AMD EPYC).", "rev-vdW-DF2 single point on a slab in our DFT code, with a search for lower electronic states, 3 runs (72 to 77 atoms): 17 to 502 s each on 16 vCPUs (AMD EPYC, Intel Xeon).", "r²SCAN+rVV10 single point on a slab in our DFT code, with a search for lower electronic states, 2 runs (72 to 77 atoms): 97 to 212 s each on 16 vCPUs (AMD EPYC, Intel Xeon).", "optB88-vdW single point on a slab in our DFT code, with a search for lower electronic states, 2 runs (72 to 77 atoms): 21 to 41 s each on 16 vCPUs (AMD EPYC).", "RPBE single point on a slab in our DFT code, with a search for lower electronic states, 2 runs (72 to 77 atoms): 34 to 38 s each on 16 vCPUs (AMD EPYC, Intel Xeon).", "searches for saddles and their ends with a learned potential, and not DFT (77 atoms): 6 s on one shared H100.", "rev-vdW-DF2 force constants of an adsorbate by finite differences in our DFT code (77 atoms): 442 s on 16 vCPUs (AMD EPYC)."]}